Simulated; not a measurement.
{"formula": "La7Pd3", "space_group": "P6_3mc", "property": "Bader charges", "method": {"name": "r²SCAN, with Bader's analysis of the density", "program": "our DFT code", "known_error": "In our tests on over 100 crystals, our DFT code's and VASP's mean charges of an element differed by 0.01 e in the median, and by about 0.3 e at most, in perchlorates, where our DFT code's match a calculation with all the electrons."}, "notes": ["Sites are numbered by element in the order of the structure's list, and are given only where an element's atoms differ by 0.05 e or more.", "A Bader charge is not an oxidation state: in a salt it's usually smaller, and in an alloy it also counts how the atoms share the space.", "Our own script averages the atoms' charges, and gives any maximum of the density on a bond between two like atoms of a non-metal or metalloid to those atoms.", "Electrons between the atoms, as in an electride, count as an atom's unless the density has a maximum there."], "values": {"mean_charges_e": {"La": 0.79, "Pd": -1.84}, "charges_of_unlike_sites_e": {"La1": 0.83, "La2": 0.89, "La3": 0.67}, "mean_basin_volumes_Å3": {"La": 30.4, "Pd": 31.8}}, "structure": {"cell": {"a": 10.355, "c": 6.633}, "sites": [["La", "2b", "1/3", "2/3", 0], ["La", "6c", 0.1253, 0.8747, 0.215], ["La", "6c", 0.4634, 0.5366, 0.5159], ["Pd", "6c", 0.1883, 0.8117, 0.7599]], "relaxed_in": "r²SCAN", "starting_structure": "a calculated one from the Materials Project"}, "ground_state": {"method": "r²SCAN", "program": "our DFT code", "energy_above_hull_meV_per_atom": 0, "magnetic_order": "none"}, "run_times": {"this_property": ["Our DFT code, r²SCAN single point with Bader charges (20 atoms, 200 k-points): 28 s on 16 vCPUs (AMD EPYC)."]}}